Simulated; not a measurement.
{"subject": "a clean grain boundary", "material": "Au (fcc)", "boundary": "Σ37 (610)[001] symmetric tilt boundary", "method": "Plane-wave PAW DFT in our DFT code, at 0 K, without vibrations or spin–orbit coupling. The cell is a periodic bicrystal of 150 atoms, with two equivalent boundaries about 13 Å apart. r²SCAN relaxed its atoms (to 0.01 eV/Å, from a shaken start in place of the program's test for saddles) and its third vector, with the other two held at r²SCAN's bulk lattice. The boundary's energy is the bicrystal's excess over the perfect crystal, on the same k-points in the plane. The work of separation is the energy to part one boundary into two faces in the same repeat, so it has no plastic work and no larger reconstruction. The faces are as the cut leaves them, and may keep part of the boundary. r²SCAN relaxed the faces on a coarser mesh, and their energy is on the bicrystal's. The values in PBEsol and RPBE are single points on r²SCAN's structures, scaled evenly to each method's own bulk volume. The bicrystal's mesh has 36 k-points, a Gaussian smearing of 0.15 eV is extrapolated to none, and the smooth cutoff's middle is 450 eV in r²SCAN, 450 eV in PBEsol and 450 eV in RPBE. The search for lower electronic states was on for these energies.", "search": "Potentials only proposed the structures. 2,859 trials, many with annealing, varied the grains' slide and the boundary's number of atoms, in repeats of up to 2 coincidence cells. Most ran on the learned potential NEP89, and the learned potential PET-MAD ranked the best. The first two searches, which were independent, ended on the same energy. r²SCAN relaxed 6 candidates, and this is the lowest that ended soundly, or the simplest within 0.003 J/m² plus 0.7% of it. The cut is the weakest that the potential found among 115 flat and wavy ones, with the two weakest compared in r²SCAN.", "lab_check": "This sort missed its lab check, of clean boundaries in metals. The median of three of our higher-energy boundaries stood for a polycrystal. The energies were measured hot, and ours are at 0 K. Works of separation are unchecked.", "our_tests": "These are of samples from all our crystals. Of 62 boundaries searched again, about three times as long and from other seeds, 4 fell by 3 to 5% in energy and no other by over 1%. In 30, grains 1.7 times as thick changed the energy by 1.3% on average (at most 6.5%), and the excess volume by 0.03 Å (10% of its mean). Relaxing 13 again, with no symmetry and the program's own tolerances and test for saddles, left 12 within 0.5%, while one grain of the other transformed. On six, VASP's r²SCAN was within 3% of our DFT code's in the work of separation, and in the energy within 4%, or 0.003 J/m² for a twin of 0.02.", "doubts": ["Some of these results are doubtful; see the notes after them."], "geometry": {"relation": "The upper grain is the lower one turned by 180° about the boundary's normal.", "disorientation_deg": 18.9, "lower_grain's_directions": {"x": "[001]", "y": "[1-60]"}, "r²SCAN_lattice_constants_A": [4.124, 4.124, 4.124], "in_series": ["symmetric tilt about [001], at 18.9° (the tilt angle, which is 0° on (100))"]}, "boundary_energy_J_m2": {"r²SCAN": 0.378, "PBEsol": 0.535, "RPBE": 0.312}, "work_of_separation_J_m2": {"r²SCAN": 1.71, "PBEsol": 1.94, "RPBE": 0.99}, "agreement": "The methods agree on the sign of the boundary's energy, and span 59% of r²SCAN's value. The methods agree on the sign of the work of separation, and span 56% of r²SCAN's value.", "r²SCAN_plain_faces": {"about": "r²SCAN relaxed the perfect crystal's slab, 14 Å thick or more and in its smallest repeat, at the flat cut on this plane that the potential found weakest. Where the grains' planes differ, it's the mean of their two slabs. The work to those faces is the work of that cleaving less the boundary's energy.", "work_of_cleaving_the_perfect_crystal_J_m2": 2.16, "work_of_separation_to_those_faces_J_m2": 1.78}, "r²SCAN_form": {"about": "A bond joins atoms within 3.52 Å. An atom is disturbed if its nearest shells, of twelve or more atoms, lie, as a root mean square, over a tenth of the shortest bond from their places in either grain. A hole's radius is the distance from its middle to the nearest nucleus. Counts are for one boundary.", "excess_volume_A3_per_A2": 0.35, "repeat_in_coincidence_cells": 2, "repeat's_area_A2": 103.5, "the_boundary's_plane_is": "no mirror or glide plane", "disturbed_atoms_per_nm2": 34.8, "net_bonds_missing_per_nm2": 19.3, "bonds_cut_in_separation_per_nm2": 35.8, "shortest_distances_A": {"bicrystal": {"Au–Au": 2.73}, "bulk": {"Au–Au": 2.92}}, "roomiest_hole's_radius_A": {"bicrystal": 2.29, "bulk": 2.06}}, "r²SCAN_sites": {"about": "The 12 most disturbed of the boundary's unlike sites, and then the bulk's.", "columns": ["element", "height_over_the_boundary_A", "in_each_repeat", "bonds", "shortest_bond_A", "mean_bond_A", "voronoi_volume_A3", "bader_charge_e"], "rows": [["Au", 0.22, 1, 10, 2.76, 2.9, 18.9, 0.0], ["Au", 0.28, 1, 10, 2.76, 2.9, 18.8, 0.01], ["Au", -0.69, 1, 9, 2.73, 2.85, 19.4, -0.01], ["Au", 0.33, 1, 10, 2.73, 2.95, 19.5, -0.01], ["Au", 0.31, 1, 10, 2.74, 2.94, 19.3, 0.0], ["Au", -0.15, 1, 11, 2.77, 2.93, 18.5, 0.0], ["Au", -1.13, 1, 11, 2.73, 2.91, 17.9, -0.01], ["Au", 1.07, 1, 11, 2.8, 2.98, 19.6, 0.02], ["Au", 2.3, 1, 13, 2.79, 3.11, 19.8, 0.01], ["Au", -2.06, 1, 10, 2.82, 2.94, 20.0, 0.01], ["Au", -2.53, 1, 10, 2.81, 2.91, 19.0, 0.0], ["Au", -1.83, 1, 11, 2.83, 3.01, 19.7, 0.02], ["Au", "bulk", null, 12, 2.92, 2.92, 17.5, 0.0]]}, "r²SCAN_other_forms": [{"repeat_in_coincidence_cells": 2, "boundary_energy_J_m2": 0.38, "excess_volume_A3_per_A2": 0.29}, {"repeat_in_coincidence_cells": 2, "boundary_energy_J_m2": 0.387, "excess_volume_A3_per_A2": 0.31}], "r²SCAN_structure": {"about": "The relaxed bicrystal, in Cartesian Å. One boundary lies at z = 13.06, and the other at about 0.", "cell": [[8.249, 0.0, 0.0], [-2.062, 12.544, 0.0], [0.0, 0.0, 26.125]], "atoms": ["Au 1.76 9.02 0.22", "Au 5.15 4.35 0.22", "Au 5.16 0.06 0.23", "Au 1.02 4.17 0.26", "Au 3.02 2.01 0.27", "Au 7.26 2.05 0.28", "Au 4.57 9.17 0.28", "Au 0.40 11.43 0.31", "Au 5.89 11.59 0.33", "Au -0.95 8.83 1.07", "Au 1.02 6.62 1.67", "Au 5.25 6.64 1.87", "Au 3.09 4.52 2.08", "Au 7.22 4.49 2.09", "Au 5.15 2.40 2.26", "Au 3.11 10.74 2.30", "Au 1.03 2.27 2.31", "Au 3.23 0.33 2.54", "Au 7.10 0.35 2.58", "Au -1.01 11.03 2.80", "Au 1.08 9.01 3.12", "Au 5.17 9.05 3.16", "Au 3.09 6.94 3.64", "Au -0.94 6.95 3.68", "Au 1.04 4.82 4.02", "Au 5.17 4.80 4.05", "Au 3.09 2.73 4.31", "Au 7.24 2.73 4.34", "Au 1.06 0.70 4.61", "Au 5.16 0.73 4.63", "Au 1.08 11.28 4.87", "Au 5.15 11.30 4.89", "Au 3.11 9.32 5.15", "Au -1.00 9.32 5.23", "Au 5.18 7.24 5.59", "Au 1.08 7.24 5.64", "Au 3.11 5.12 6.00", "Au 7.25 5.13 6.03", "Au 1.05 3.08 6.37", "Au 5.17 3.09 6.38", "Au 7.24 1.08 6.68", "Au 3.10 1.10 6.68", "Au 3.11 11.64 6.96", "Au -1.01 11.65 6.98", "Au 1.07 9.62 7.25", "Au 5.16 9.62 7.25", "Au -1.01 7.57 7.58", "Au 3.13 7.55 7.60", "Au 5.14 5.45 7.96", "Au 1.11 5.45 8.01", "Au 7.24 3.37 8.43", "Au 3.11 3.40 8.49", "Au 5.15 1.42 8.77", "Au 1.08 1.46 8.81", "Au 1.05 12.00 9.02", "Au 5.18 12.04 9.06", "Au -1.02 9.96 9.26", "Au 3.13 9.99 9.27", "Au 5.17 7.85 9.56", "Au 1.07 7.85 9.58", "Au 7.26 5.76 9.83", "Au 3.12 5.75 10.08", "Au 5.19 3.64 10.48", "Au 1.05 3.76 10.54", "Au 7.26 1.80 11.00", "Au -0.94 12.32 11.06", "Au 3.04 12.34 11.07", "Au 3.08 1.91 11.23", "Au 5.18 10.38 11.31", "Au 1.04 10.27 11.33", "Au 3.13 8.24 11.45", "Au -1.01 8.17 11.45", "Au 5.44 5.95 11.93", "Au -0.01 5.61 12.37", "Au 2.83 5.86 12.91", "Au 4.43 3.52 13.28", "Au 1.04 8.19 13.28", "Au 1.02 12.49 13.29", "Au 5.17 8.37 13.32", "Au 3.17 10.53 13.33", "Au -1.08 10.50 13.34", "Au 1.62 3.37 13.34", "Au 5.79 1.12 13.37", "Au 0.29 0.95 13.39", "Au 7.14 3.72 14.13", "Au 5.17 5.92 14.73", "Au 0.93 5.90 14.93", "Au 3.09 8.02 15.14", "Au -1.04 8.06 15.16", "Au 1.04 10.15 15.32", "Au 3.08 1.80 15.36", "Au 5.15 10.27 15.37", "Au 2.96 12.21 15.61", "Au -0.91 12.19 15.64", "Au 7.20 1.52 15.86", "Au 5.10 3.54 16.18", "Au 1.01 3.49 16.23", "Au 3.10 5.60 16.71", "Au 7.13 5.59 16.75", "Au 5.14 7.73 17.08", "Au 1.01 7.75 17.11", "Au 3.09 9.81 17.37", "Au -1.05 9.81 17.40", "Au 5.13 11.84 17.67", "Au 1.03 11.81 17.69", "Au 5.11 1.27 17.93", "Au 1.03 1.25 17.96", "Au 3.07 3.22 18.21", "Au 7.19 3.23 18.29", "Au 1.01 5.30 18.65", "Au 5.11 5.30 18.70", "Au 3.08 7.42 19.06", "Au -1.07 7.41 19.09", "Au 5.13 9.46 19.43", "Au 1.02 9.45 19.44", "Au -1.06 11.46 19.74", "Au 3.08 11.44 19.75", "Au 3.07 0.90 20.02", "Au 7.20 0.90 20.05", "Au 5.12 2.93 20.31", "Au 1.02 2.93 20.31", "Au 7.19 4.97 20.64", "Au 3.06 4.99 20.67", "Au 1.05 7.09 21.03", "Au 5.07 7.10 21.07", "Au -1.06 9.18 21.50", "Au 3.08 9.14 21.55", "Au 1.03 11.12 21.83", "Au 5.11 11.09 21.87", "Au 5.14 0.55 22.09", "Au 1.01 0.51 22.12", "Au 7.21 2.58 22.33", "Au 3.06 2.55 22.33", "Au 1.02 4.70 22.62", "Au 5.11 4.70 22.64", "Au -1.07 6.78 22.89", "Au 3.06 6.80 23.14", "Au 1.00 8.90 23.54", "Au 5.14 8.79 23.60", "Au -1.07 10.74 24.06", "Au 7.13 0.22 24.13", "Au 3.15 0.20 24.13", "Au 3.10 10.64 24.30", "Au 1.00 2.16 24.38", "Au 5.15 2.28 24.39", "Au 3.06 4.30 24.51", "Au 7.20 4.37 24.52", "Au 0.75 6.60 24.99", "Au 6.19 6.94 25.43", "Au 3.35 6.68 25.98"]}, "notes_on_the_results": {"doubts": ["Few or none of the search's random starts led straight to this form, so a lower one may well exist."]}, "run_times": ["search for the boundary's low forms, on the learned potential NEP89 (in LAMMPS) and the learned potential PET-MAD, 2 runs: 735 to 761 s each on 16 vCPUs (Intel Xeon).", "r²SCAN relaxation of the bulk, in our DFT code (1 atoms): 11 s on 16 vCPUs (AMD EPYC).", "r²SCAN relaxation of one form of the boundary, with single points of it and of the perfect crystal, in our DFT code, 6 runs (76 to 154 atoms): 18 to 36 s each on one H100.", "r²SCAN single points of the bicrystal and the perfect crystal, in our DFT code, 3 runs (146 to 154 atoms): 64 to 76 s each on one H100.", "search for the weakest cut, on the learned potential PET-MAD (150 atoms): 206 s on 16 vCPUs (Intel Xeon).", "r²SCAN relaxation and single point of the cleaved cell, in our DFT code, 3 runs (42 to 150 atoms): 25 to 96 s each on one H100.", "PBEsol relaxation of the bulk, in our DFT code (1 atoms): 11 s on 16 vCPUs (AMD EPYC).", "PBEsol single points of the bicrystal and the perfect crystal, in our DFT code (150 atoms): 43 s on one H100.", "PBEsol single point of the cleaved cell, in our DFT code (150 atoms): 39 s on one H100.", "RPBE relaxation of the bulk, in our DFT code (1 atoms): 11 s on 16 vCPUs (AMD EPYC).", "RPBE single points of the bicrystal and the perfect crystal, in our DFT code (150 atoms): 56 s on one H100.", "RPBE single point of the cleaved cell, in our DFT code (150 atoms): 45 s on one H100.", "search for the perfect crystal's weakest flat cut, on the learned potential PET-MAD (42 atoms): 23 s on 8 vCPUs (AMD EPYC)."]}